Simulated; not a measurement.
{"material": "amorphous SiO₂/largely crystalline HfO₂ with an oxide layer of 50% Ce and 50% Nb", "family": "dipole layers between amorphous silica and largely crystalline hafnia", "design": {"dopant": "Nb", "codopant": "Ce", "share": 50}, "added_cations_1e14_per_cm2": {"Ce": 3.63, "Nb": 3.63}, "method": "Learned potentials made this structure. NEP89 quenched the two films, and PET-MAD relaxed them, and then, with every mass set to 25 u, melted the middle of the stack at 5000 K, held it at 3200 K for 4.5 ps, cooled it to 1400 K in 9 ps and then to 100 K, and relaxed it. r²SCAN at 500 eV (PAW, Γ point, dipole correction) then relaxed it for up to 12 steps, towards 0.12 eV/Å. Atoms tagged 0 stayed where the potentials put them, and those tagged 2 moved as one body. The undoped stacks' and crystalline oxides' values were calculated beforehand in the DFT code, with the same PAW files. A threshold shift is the vacuum step of a blank, which is the same stack with a layer of HfO₂, less this stack's.", "check_against_measurements": "This method missed its check: for six elements, differences between mean shifts were 0.32 V off, where 0.25 was allowed and predicting no change gives 0.44. That supports a large change's direction, and not its size. The other quantities are unchecked. No measured shift was compared for Ce. No measured shift was compared for Nb.", "limits": "There is no silicon channel, gate metal or fixed charge, and the layer was put at the interface by hand. The potentials have no explicit long-range electrostatics. PET-MAD's energies favour large dipoles more than r²SCAN's do, so it probably exaggerates differences between layers. The slab's free faces can set its gap. The melt's height is fixed by an assumed volume for each oxide, which the added thickness mostly repeats.", "note": "This is one small glass. Its step scatters from glass to glass by 0.6 to 1.2 V, depending on the layer, so only the mean of many is a prediction. A state's shares are as the DFT code divides it among the atoms, and another division would give other shares.", "zero_of_the_shifts": "The blank only adds HfO₂ to HfO₂, which should shift nothing, yet its vacuum step lies 0.26 ± 0.05 V from that of the stack with no layer, for an unknown cause. So the zero of these shifts is unsure by about that much, and those from the blank were mostly more negative than the measured ones.", "threshold_shift_of_all_cells_V": {"mean": -0.477, "standard_error": 0.052, "cells": 123, "mean_from_the_stack_with_no_layer": -0.204}, "r2SCAN": {"vacuum_step_hafnia_less_silica_eV": -0.806, "slab_gap_eV": 1.498, "highest_filled_state_shares": {"O": 0.93, "Si": 0.0, "Hf": 0.03, "Nb": 0.0, "Ce": 0.03}, "lowest_empty_state_shares": {"O": 0.02, "Si": 0.0, "Hf": 0.0, "Nb": 0.0, "Ce": 0.98}, "threshold_shift_V": -0.576, "largest_force_left_eV_per_angstrom": 0.064, "dopants": {"Ce": {"effective_coordination_number": 4.75, "oxygen_bond_angstrom": 2.216, "share_of_its_oxygens_on_Si": 0.17, "share_of_its_oxygens_on_Hf": 0.67}, "Nb": {"effective_coordination_number": 4.41, "oxygen_bond_angstrom": 1.909, "share_of_its_oxygens_on_Si": 0.0, "share_of_its_oxygens_on_Hf": 0.78}}, "Si_O_Si_bridges": 46, "oxygens_on_one_Si": 4, "O_O_bonds": 0}, "structure_from_the_learned_potentials": {"cell_angstrom": [10.5, 10.5, 30.0], "elements": "O O O O O O O O Si O Si O O O Si O Si O O Si O Si O O Si Si Si O O O Si O O O Si O Si O O O Si O O O O O O O O Si Si Si Si O Si O O O O Si O O Si O Si O Si O O O Si Si Hf O O Hf Hf O O O O Hf O O O O O Hf O Hf O O O O Hf O O Hf O Hf O Hf O O O O O O Hf O O O O Hf Hf Hf O Hf O O Hf O O O Hf O Hf O O O Hf Hf O O Hf O Hf O O O Hf O Hf O O O O O O O O O O Nb Ce O O O Ce Ce O Nb O Nb O O Nb O O Ce", "tags": "00101010110110110010100000011110010101010110100010100010111100111010101121212222121221211112112121121212221122221211212211212212212211211112121111111111111111111111111111", "positions_angstrom": [[5.346, 7.885, 5.734], [6.791, 5.822, 6.135], [7.9, 1.615, 10.62], [0.037, 2.566, 6.95], [9.608, 7.577, 11.106], [3.437, 4.273, 8.369], [7.893, 6.193, 12.214], [1.665, 0.792, 5.982], [5.971, 8.98, 11.615], [7.419, 3.817, 12.178], [1.586, 2.216, 6.744], [7.069, 5.008, 9.933], [10.116, 0.61, 9.527], [2.336, 8.826, 7.48], [8.452, 0.548, 9.529], [2.095, 3.372, 10.495], [7.77, 0.373, 6.583], [4.191, 5.452, 6.11], [1.318, 7.102, 15.593], [1.474, 7.513, 7.957], [0.076, 9.494, 16.65], [8.383, 5.905, 6.404], [7.542, 0.557, 8.178], [5.347, 9.317, 7.93], [9.937, 8.491, 6.194], [5.214, 8.133, 9.045], [2.143, 9.734, 6.119], [3.276, 1.506, 12.091], [7.473, 9.0, 12.325], [10.41, 5.759, 12.931], [0.442, 0.198, 10.917], [5.153, 6.782, 8.13], [8.458, 3.424, 8.269], [5.241, 10.332, 11.124], [2.932, 2.97, 9.184], [8.192, 9.504, 9.954], [5.375, 6.476, 6.533], [2.663, 9.464, 16.359], [8.534, 5.994, 8.029], [3.811, 8.486, 9.759], [9.028, 3.075, 6.771], [5.769, 2.035, 12.103], [9.595, 5.044, 10.354], [8.937, 9.77, 6.284], [1.56, 7.256, 9.533], [9.098, 7.178, 5.657], [3.725, 9.862, 5.678], [1.899, 6.135, 7.177], [1.927, 3.567, 13.159], [8.52, 4.809, 9.14], [4.235, 6.78, 12.567], [2.922, 4.879, 6.938], [5.168, 9.394, 6.302], [10.449, 7.977, 7.648], [8.805, 8.942, 11.325], [0.84, 8.941, 5.415], [6.188, 8.001, 10.32], [0.786, 1.549, 11.694], [9.84, 10.024, 11.883], [2.028, 2.55, 11.934], [6.382, 10.398, 5.869], [2.355, 1.893, 8.13], [2.444, 8.176, 10.524], [4.262, 2.121, 9.807], [7.371, 2.209, 12.059], [8.192, 1.866, 6.075], [4.62, 1.365, 11.215], [2.261, 3.598, 6.146], [2.885, 7.147, 11.714], [8.988, 4.465, 5.92], [9.492, 6.047, 11.669], [6.798, 5.16, 11.533], [3.818, 2.253, 24.16], [5.064, 8.218, 12.734], [2.529, 4.006, 24.53], [4.082, 8.448, 15.181], [1.153, 4.005, 23.06], [0.03, 9.256, 22.763], [7.81, 5.749, 22.569], [7.805, 9.25, 22.569], [0.276, 8.907, 19.161], [3.815, 9.253, 24.16], [9.77, 1.686, 19.669], [5.284, 5.754, 22.762], [4.969, 7.504, 24.581], [3.506, 3.482, 20.182], [2.557, 9.254, 22.577], [8.142, 2.633, 20.244], [2.945, 4.668, 16.195], [6.821, 9.022, 17.045], [8.699, 7.294, 20.339], [7.775, 7.502, 24.521], [6.308, 3.809, 20.941], [8.267, 9.859, 18.516], [1.152, 7.506, 23.062], [1.348, 7.204, 20.934], [2.524, 0.504, 24.532], [3.786, 10.364, 17.903], [8.893, 4.35, 20.71], [3.82, 5.753, 24.158], [1.242, 0.513, 21.008], [6.404, 4.005, 23.055], [7.234, 2.236, 15.892], [10.215, 7.506, 24.585], [4.971, 4.004, 24.582], [2.527, 7.506, 24.533], [3.656, 0.969, 19.842], [6.512, 0.563, 20.98], [9.063, 9.253, 24.153], [2.56, 5.757, 22.576], [0.033, 2.256, 22.764], [5.279, 9.256, 22.765], [5.586, 4.585, 17.351], [9.065, 2.255, 24.153], [7.077, 9.205, 20.088], [8.822, 1.117, 15.098], [4.966, 0.505, 24.584], [5.044, 2.156, 20.557], [7.773, 0.506, 24.518], [10.214, 0.505, 24.582], [10.175, 0.184, 18.249], [10.402, 4.507, 15.986], [7.776, 4.007, 24.53], [6.189, 7.612, 20.957], [6.396, 0.505, 23.052], [7.807, 2.263, 22.57], [1.844, 9.184, 20.341], [0.036, 5.757, 22.769], [10.218, 4.003, 24.584], [6.421, 2.083, 19.081], [1.15, 0.505, 23.06], [9.065, 5.753, 24.156], [1.69, 0.672, 18.418], [10.064, 5.524, 18.571], [6.399, 7.505, 23.052], [2.248, 5.938, 18.597], [2.845, 5.441, 20.451], [5.703, 9.762, 18.701], [10.146, 8.562, 14.085], [2.558, 2.252, 22.578], [10.037, 5.916, 20.55], [5.281, 2.256, 22.764], [1.842, 2.138, 19.908], [1.189, 4.237, 20.903], [4.619, 1.822, 17.247], [2.633, 9.183, 13.907], [8.139, 3.616, 18.289], [6.328, 7.842, 15.303], [1.128, 3.256, 18.338], [5.281, 5.677, 11.907], [8.01, 9.917, 15.564], [3.225, 8.84, 19.109], [3.742, 6.484, 14.058], [3.839, 5.585, 17.494], [6.818, 5.915, 19.724], [6.866, 7.494, 18.402], [5.106, 9.828, 16.275], [8.819, 7.355, 16.445], [0.265, 7.337, 17.423], [8.278, 7.707, 14.497], [4.601, 5.768, 19.497], [6.172, 2.786, 17.288], [4.155, 7.194, 16.771], [10.024, 3.672, 17.564], [0.327, 0.692, 14.59], [8.183, 1.581, 13.279], [1.074, 9.537, 14.919], [9.713, 1.782, 16.882], [1.656, 9.6, 10.757], [1.569, 5.255, 14.459]]}, "structure_after_r2SCAN": {"cell_angstrom": [10.5, 10.5, 30.0], "elements": "O O O O O O O O Si O Si O O O Si O Si O O Si O Si O O Si Si Si O O O Si O O O Si O Si O O O Si O O O O O O O O Si Si Si Si O Si O O O O Si O O Si O Si O Si O O O Si Si Hf O O Hf Hf O O O O Hf O O O O O Hf O Hf O O O O Hf O O Hf O Hf O Hf O O O O O O Hf O O O O Hf Hf Hf O Hf O O Hf O O O Hf O Hf O O O Hf Hf O O Hf O Hf O O O Hf O Hf O O O O O O O O O O Nb Ce O O O Ce Ce O Nb O Nb O O Nb O O Ce", "tags": "00101010110110110010100000011110010101010110100010100010111100111010101121212222121221211112112121121212221122221211212211212212212211211112121111111111111111111111111111", "positions_angstrom": [[5.346, 7.885, 5.734], [6.791, 5.822, 6.135], [7.884, 1.566, 10.618], [0.037, 2.566, 6.95], [9.58, 7.52, 11.124], [3.437, 4.273, 8.369], [7.878, 6.114, 12.195], [1.665, 0.792, 5.982], [5.919, 8.906, 11.63], [7.45, 3.743, 12.188], [1.586, 2.216, 6.744], [7.064, 4.955, 9.93], [10.093, 0.518, 9.527], [2.336, 8.826, 7.48], [8.434, 0.488, 9.539], [2.094, 3.339, 10.502], [7.77, 0.373, 6.583], [4.191, 5.452, 6.11], [1.024, 6.859, 15.609], [1.474, 7.513, 7.957], [-0.255, 9.092, 16.638], [8.383, 5.905, 6.404], [7.542, 0.557, 8.178], [5.347, 9.317, 7.93], [9.937, 8.491, 6.194], [5.214, 8.133, 9.045], [2.143, 9.734, 6.119], [3.24, 1.414, 12.046], [7.419, 8.918, 12.345], [10.405, 5.573, 12.87], [0.414, 0.117, 10.921], [5.153, 6.782, 8.13], [8.458, 3.424, 8.269], [5.231, 10.285, 11.165], [2.932, 2.97, 9.184], [8.156, 9.455, 9.991], [5.375, 6.476, 6.533], [2.353, 9.185, 16.326], [8.534, 5.994, 8.029], [3.803, 8.492, 9.745], [9.028, 3.075, 6.771], [5.718, 2.051, 12.05], [9.604, 5.015, 10.329], [8.937, 9.77, 6.284], [1.549, 7.236, 9.522], [9.098, 7.178, 5.657], [3.725, 9.862, 5.678], [1.899, 6.135, 7.177], [1.897, 3.426, 13.163], [8.52, 4.809, 9.14], [4.186, 6.646, 12.542], [2.922, 4.879, 6.938], [5.168, 9.394, 6.302], [10.449, 7.977, 7.648], [8.77, 8.881, 11.368], [0.84, 8.941, 5.415], [6.168, 7.953, 10.322], [0.744, 1.489, 11.663], [9.823, 9.95, 11.909], [1.999, 2.462, 11.902], [6.382, 10.398, 5.869], [2.355, 1.893, 8.13], [2.447, 8.135, 10.516], [4.252, 2.09, 9.785], [7.328, 2.136, 12.051], [8.192, 1.866, 6.075], [4.595, 1.319, 11.185], [2.261, 3.598, 6.146], [2.896, 7.039, 11.633], [8.988, 4.465, 5.92], [9.485, 5.988, 11.656], [6.792, 5.064, 11.527], [3.511, 1.807, 24.146], [5.016, 8.087, 12.714], [2.222, 3.56, 24.516], [3.782, 8.167, 15.206], [0.846, 3.559, 23.047], [-0.277, 8.809, 22.75], [7.503, 5.302, 22.556], [7.498, 8.804, 22.555], [-0.024, 8.517, 19.139], [3.508, 8.807, 24.147], [9.481, 1.273, 19.671], [4.976, 5.308, 22.749], [4.662, 7.057, 24.568], [3.193, 3.074, 20.183], [2.249, 8.807, 22.564], [7.826, 2.179, 20.227], [2.703, 4.363, 16.166], [6.537, 8.658, 17.047], [8.41, 6.797, 20.272], [7.467, 7.056, 24.508], [6.0, 3.388, 20.926], [7.969, 9.454, 18.506], [0.845, 7.06, 23.048], [1.039, 6.753, 20.905], [2.217, 0.057, 24.518], [3.471, 10.03, 17.89], [8.564, 3.902, 20.689], [3.513, 5.307, 24.144], [0.95, 0.072, 20.986], [6.097, 3.559, 23.042], [6.939, 1.916, 15.866], [9.908, 7.06, 24.572], [4.664, 3.558, 24.569], [2.219, 7.06, 24.52], [3.345, 0.584, 19.813], [6.208, 0.152, 20.962], [8.756, 8.807, 24.139], [2.253, 5.311, 22.563], [-0.274, 1.81, 22.75], [4.972, 8.81, 22.752], [5.291, 4.252, 17.4], [8.758, 1.808, 24.14], [6.726, 8.804, 20.056], [8.526, 0.796, 15.095], [4.659, 0.059, 24.571], [4.735, 1.749, 20.543], [7.466, 0.06, 24.504], [9.906, 0.058, 24.568], [9.881, -0.184, 18.226], [10.148, 4.2, 15.967], [7.469, 3.561, 24.517], [5.898, 7.194, 20.952], [6.089, 0.059, 23.039], [7.5, 1.816, 22.556], [1.54, 8.743, 20.342], [-0.271, 5.31, 22.755], [9.911, 3.557, 24.57], [6.112, 1.692, 19.06], [0.843, 0.059, 23.046], [8.758, 5.306, 24.142], [1.37, 0.306, 18.389], [9.756, 5.101, 18.557], [6.092, 7.059, 23.038], [1.937, 5.52, 18.586], [2.529, 5.016, 20.443], [5.382, 9.39, 18.692], [9.79, 8.19, 14.023], [2.251, 1.805, 22.565], [9.74, 5.429, 20.562], [4.974, 1.81, 22.751], [1.521, 1.736, 19.91], [0.867, 3.784, 20.884], [4.324, 1.497, 17.247], [2.322, 8.838, 13.882], [7.856, 3.191, 18.26], [5.988, 7.524, 15.294], [0.815, 2.859, 18.322], [5.279, 5.559, 11.927], [7.674, 9.604, 15.511], [2.898, 8.476, 19.078], [3.61, 6.296, 13.992], [3.55, 5.274, 17.514], [6.522, 5.498, 19.721], [6.512, 7.128, 18.408], [4.824, 9.514, 16.279], [8.408, 7.086, 16.472], [-0.173, 6.99, 17.442], [7.901, 7.441, 14.447], [4.272, 5.39, 19.515], [5.88, 2.448, 17.281], [3.816, 6.89, 16.78], [9.744, 3.319, 17.524], [0.021, 0.283, 14.595], [8.042, 1.416, 13.276], [0.763, 9.131, 14.899], [9.423, 1.402, 16.865], [1.648, 9.544, 10.775], [1.387, 5.03, 14.484]]}, "run_times": ["melt and quench of 2 cells with the learned potential PET-MAD, 64 runs (170 atoms): 2,594 to 6,460 s each on 4 vCPUs (AMD EPYC, Intel Xeon).", "r²SCAN relaxation, 128 runs (170 atoms): 470 to 13,228 s each on 16 vCPUs (AMD EPYC, Intel Xeon).", "HSE06 single point, 4 runs (170 atoms): 803 to 1,091 s each on 16 vCPUs (AMD EPYC)."]}